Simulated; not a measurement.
{"formula": "Na2O", "space_group": "Fm-3m", "property": "relaxed structure and ground state", "method": {"name": "vdW-DF2", "program": "VASP 6.6.1", "in_general": "The crystal is relaxed with density functional theory in VASP, a plane-wave PAW code, using vdW-DF2, a nonlocal van der Waals functional, with spin. DFT starts from a learned potential's guess (PET-MAD or PET-OMat) where that lies near the starting structure, and from the starting structure too where the guess goes far. A few collinear magnetic orders are tried wherever a moment survives, and the relaxation keeps the starting symmetry unless such an order lowers it. All this is at 0 K, for perfectly ordered crystals, without zero-point energy, spin–orbit coupling or a Hubbard U. VASP gives the energies, forces and stresses, and our own optimiser moves the atoms and the cell, with the stress corrected for the finite cutoff."}, "structure": {"cell": {"a": 5.596}, "sites": [["Na", "8c", 0.25, 0.25, 0.25], ["O", "4a", 0, 0, 0]], "relaxed_in": "vdW-DF2", "starting_structure": "a measured one from the Crystallography Open Database", "before_relaxation": {"space_group": "Fm-3m", "cell": {"a": 5.55}, "sites": [["Na", "8c", 0.25, 0.25, 0.25], ["O", "4a", 0, 0, 0]]}}, "values": {"volume_Å3_per_atom": 14.6, "density_g_per_cm3": 2.35, "formation_energy_eV_per_atom": -1.548, "band_gap_eV": 1.95, "least_direct_gap_eV": 1.95, "magnetic_order": "none"}, "measured": ["Measured at an unlisted temperature: a = 5.550 Å (Zintl et al., Zeitschrift für Elektrochemie und angewandte physikalische Chemie 40, 588, 1934; COD 1010876). Cells that old were often given in kX units, and so may be 0.2% too short. The relaxed volume is 2.5% larger."], "notes_on_the_results": {"notes": ["Relaxed Na₂O: space group Fm-3m, 3 atoms in the primitive cell, 14.60 Å³ per atom, 2.35 g/cm³", "Neighbours: Na has 4 O at 2.42 Å [NaO₄ tetrahedron]. O has 8 Na at 2.42 Å [ONa₈ cube]. The shortest Na–Na distance is 2.80 Å.", "Formation energy: −1.548 eV per atom, from bcc Na (space group Im-3m) and O₂ molecules.", "Magnetism: no moments survive from a start with parallel spins.", "Band gap (vdW-DF2): 1.95 eV, direct, at Γ. The valence bands are as high at a point near k = (0.21, 0.21, 0.03), to within 0.01 eV. Here k is in the reciprocal axes of the conventional cell."]}, "run_times": {"this_calculation": ["VASP, vdW-DF2 single point, 2 runs (3 atoms): 13 s (432 k-points) and 16 s (5×5×5 k-mesh, spin-polarised, light settings) on 16 vCPUs (Intel Xeon).", "The learned potential PET-OMat, finite-difference Hessian to precondition DFT's relaxation (3 atoms): 10 s on 4 vCPUs (AMD EPYC).", "VASP, vdW-DF2 relaxation (3 atoms, 5×5×5 k-mesh, 3 steps): 20 s on 16 vCPUs (AMD EPYC).", "VASP, vdW-DF2 single point with band energies (3 atoms, 6×6×6 k-mesh, bands at 78 k-points): 20 s on 16 vCPUs (Intel Xeon).", "Together these used 19 vCPU-minutes."]}}